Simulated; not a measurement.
{"formula": "CaCu", "space_group": "P2_1/m", "property": "electric field gradients and quadrupole couplings", "method": {"name": "r²SCAN", "program": "dft", "known_error": "In our tests on 74 crystals, 83 quadrupole couplings of various elements lay typically 10% from the measured ones, and within 25% four times in five, though small ones can be far off."}, "notes": ["The gradients are for atoms at rest. Vzz is the tensor's principal value of largest size. A coupling is the size of eQVzz/h, for the isotope's tabulated quadrupole moment Q (Stone, IAEA, INDC(NDS)-0833, 2021). A site's number counts its element's sites in the structure's order."], "caution": "Some of these results are doubtful; see the notes after them.", "values": {"sites": {"Ca1": {"Vzz_1e21_V_per_m2": -1.91, "asymmetry": 0.6, "isotope": "43Ca", "quadrupole_coupling_size_MHz": 1.88, "highest_NQR_line_MHz": 0.388}, "Ca2": {"Vzz_1e21_V_per_m2": -1.85, "asymmetry": 0.63, "isotope": "43Ca", "quadrupole_coupling_size_MHz": 1.82, "highest_NQR_line_MHz": 0.375}, "Ca3": {"Vzz_1e21_V_per_m2": -0.92, "asymmetry": 0.38, "isotope": "43Ca", "quadrupole_coupling_size_MHz": 0.912, "highest_NQR_line_MHz": 0.193}, "Ca4": {"Vzz_1e21_V_per_m2": -0.89, "asymmetry": 0.31, "isotope": "43Ca", "quadrupole_coupling_size_MHz": 0.881, "highest_NQR_line_MHz": 0.187}, "Ca5": {"Vzz_1e21_V_per_m2": -0.93, "asymmetry": 0.28, "isotope": "43Ca", "quadrupole_coupling_size_MHz": 0.922, "highest_NQR_line_MHz": 0.196}, "Cu1": {"Vzz_1e21_V_per_m2": -3.17, "asymmetry": 0.91, "Vzz_axis": "along b", "isotope": "63Cu", "quadrupole_coupling_size_MHz": 16.8, "highest_NQR_line_MHz": 9.51}, "Cu2": {"Vzz_1e21_V_per_m2": -3.08, "asymmetry": 0.97, "Vzz_axis": "along b", "isotope": "63Cu", "quadrupole_coupling_size_MHz": 16.4, "highest_NQR_line_MHz": 9.39}, "Cu3": {"Vzz_1e21_V_per_m2": -2.98, "asymmetry": 0.9, "Vzz_axis": "along b", "isotope": "63Cu", "quadrupole_coupling_size_MHz": 15.9, "highest_NQR_line_MHz": 8.93}, "Cu4": {"Vzz_1e21_V_per_m2": -3.13, "asymmetry": 0.89, "Vzz_axis": "along b", "isotope": "63Cu", "quadrupole_coupling_size_MHz": 16.6, "highest_NQR_line_MHz": 9.34}, "Cu5": {"Vzz_1e21_V_per_m2": -2.98, "asymmetry": 0.9, "Vzz_axis": "along b", "isotope": "63Cu", "quadrupole_coupling_size_MHz": 15.8, "highest_NQR_line_MHz": 8.92}}}, "structure": {"cell": {"a": 5.758, "b": 4.228, "c": 19.425, "beta": 94.47}, "sites": [["Ca", "2e", 0.0505, 0.25, 0.1716], ["Ca", "2e", 0.4347, 0.25, 0.7718], ["Ca", "2e", 0.6418, 0.25, 0.5719], ["Ca", "2e", 0.7399, 0.25, 0.972], ["Ca", "2e", 0.8498, 0.25, 0.3714], ["Cu", "2e", 0.1027, 0.25, 0.5115], ["Cu", "2e", 0.2481, 0.25, 0.9114], ["Cu", "2e", 0.3104, 0.25, 0.3113], ["Cu", "2e", 0.5574, 0.25, 0.1113], ["Cu", "2e", 0.8956, 0.25, 0.7115]], "relaxed_in": "r²SCAN", "starting_structure": "a calculated one from the Materials Project"}, "ground_state": {"method": "r²SCAN", "program": "dft", "energy_above_hull_meV_per_atom": 0, "magnetic_order": "none"}, "notes_on_the_results": {"notes": ["By Löwdin's projections, Cu1's d orbitals hold 9.79 electrons, and dxy + dx²−y² − (dxz + dyz)/2 − dz² is +0.01, with z along the axis of Vzz; Cu2's d orbitals hold 9.79 electrons, and dxy + dx²−y² − (dxz + dyz)/2 − dz² is +0.01, with z along the axis of Vzz; Cu4's d orbitals hold 9.79 electrons, and dxy + dx²−y² − (dxz + dyz)/2 − dz² is +0.01, with z along the axis of Vzz. These counts move charge from anions to cations, so they compare only between sites with like neighbours, and to about 0.03 electron. A positive imbalance makes Vzz more positive, but uneven p orbitals, which aren't counted, often outweigh it.", "At Ca1, Ca2, Ca3, Ca4 and Ca5, a coarser mesh of k-points may change the gradient by up to a quarter, or by 0.04 × 10²¹ V/m² where it is small.", "Where the asymmetry is near 1, Vzz's sign and axis say little."]}, "run_times": {"this_property": ["r²SCAN single point with electric field gradients, 2 runs (20 atoms): 30 s (196 k-points) and 59 s (420 k-points) on 16 vCPUs (AMD EPYC).", "r²SCAN single point (20 atoms, 196 k-points): 50 s on 16 vCPUs (AMD EPYC).", "Together these used 37 vCPU-minutes."]}}